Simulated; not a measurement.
{"formula": "Mg2Tl", "space_group": "P-62m", "property": "electric field gradients and quadrupole couplings", "method": {"name": "r²SCAN", "program": "dft", "known_error": "In our tests on 74 crystals, 83 quadrupole couplings of various elements lay typically 10% from the measured ones, and within 25% four times in five, though small ones can be far off."}, "notes": ["The gradients are for atoms at rest. Vzz is the tensor's principal value of largest size. A coupling is the size of eQVzz/h, for the isotope's tabulated quadrupole moment Q (Stone, IAEA, INDC(NDS)-0833, 2021). A site's number counts its element's sites in the structure's order.", "Spin–orbit coupling is left out, which can move the gradients at and beside Tl. In our tests it moved some heavy elements' by next to nothing, and Bi's in Bi₂Se₃ by over half.", "We haven't compared a gradient at Tl1 and Tl2 with measurement, so the known error doesn't cover it."], "caution": "Some of these results are doubtful; see the notes after them.", "structure": {"cell": {"a": 8.116, "c": 3.633}, "sites": [["Mg", "3f", 0.3762, 0, 0], ["Mg", "3g", 0.7171, 0, 0.5], ["Tl", "1a", 0, 0, 0], ["Tl", "2d", "1/3", "2/3", 0.5]], "relaxed_in": "r²SCAN", "starting_structure": "a calculated one from the Materials Project"}, "values": {"sites": {"Mg1": {"Vzz_1e21_V_per_m2": 0.19, "asymmetry": 0.52, "Vzz_axis": "along c", "isotope": "25Mg", "quadrupole_coupling_size_MHz": 0.907, "highest_NQR_line_MHz": 0.26}, "Mg2": {"Vzz_1e21_V_per_m2": 0.66, "asymmetry": 0.11, "Vzz_axis": "along c", "isotope": "25Mg", "quadrupole_coupling_size_MHz": 3.18, "highest_NQR_line_MHz": 0.953}, "Tl1": {"Vzz_1e21_V_per_m2": 26.4, "asymmetry": 0.0}, "Tl2": {"Vzz_1e21_V_per_m2": 34.3, "asymmetry": 0.0}}}, "ground_state": {"method": "r²SCAN", "program": "dft", "energy_above_hull_meV_per_atom": 0, "magnetic_order": "none"}, "notes_on_the_results": {"notes": ["At Mg1, a coarser mesh of k-points changes the gradient by 6%.", "At Tl1 and Tl2, a coarser mesh of k-points may change the gradient by up to a quarter, or by 0.04 × 10²¹ V/m² where it is small."]}, "run_times": {"this_property": ["r²SCAN single point with electric field gradients (9 atoms, 2,300 k-points): 14 s on 16 vCPUs (AMD EPYC).", "r²SCAN single point with electric field gradients (9 atoms, 1,152 k-points): 54 s on 4 vCPUs (Intel Xeon).", "Together these used 7.3 vCPU-minutes."]}}